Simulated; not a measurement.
{"formula": "ScNiSn2", "space_group": "Cmcm", "property": "orbital make-up of the electronic states", "method": {"name": "r²SCAN, with Löwdin's projections of the states", "program": "our DFT code", "known_error": "In our tests on 61 crystals, our DFT code and VASP agreed within 0.05 eV on a centre and 1 point on a share nine times in ten, but another choice of orbitals often changes a share by 10 to 60% of itself, and typically moves a centre by 0.1 eV, or by 0.3 for an early metal's d and 0.7 for a metal's p."}, "notes": ["Our DFT code projects the states on free atoms' orbitals, made orthogonal by Löwdin's method, and our own script averages over energy, so counts and shares are approximate.", "A shell's centre is the mean energy of the middle 80% of its filled states, over all its element's atoms, and its marks are the means around their 10% and 90% points. Its count includes its share of the bonds, so a formally empty shell has one too.", "Energies are from the Fermi level, and states are counted down to −12 eV, or −17 for Sc 3d, Sn 5s and Sn 5p. A shell may have gaps between its marks, so its centre is a mean and needn't be a level. Weight in a distant band can pull a mark far out, and the centre too.", "Densities of states are of both spins, and are converged to about 5%, except beside narrow peaks and in dips. Those at the Fermi level are averaged over about 0.1 eV, so beside a steep edge they take in its tail.", "The rest of the states lies in shells that aren't named, such as most elements' outer s, or in no orbital, as between the atoms. Most metals' empty p shells aren't projected on, so their neighbours' counts and shares take in part of that weight.", "The d shell of Sc is wide enough to take in part of the neighbours' states, so its weight in the filled states and at the Fermi level can be too high.", "These states are calculated without spin–orbit coupling, which would split Sn 5p.", "The remaining notes are on the crystal's structure and ground state.", "r²SCAN puts grey tin, the reference for Sn, about 0.1 eV per atom too far below white tin, the metal (against the real difference in Mehl et al., arXiv:2010.07168). So a metal's formation energy can be about 0.1 eV too high for each Sn atom, as our fit to measured intermetallics also finds, with a wide scatter. That changes its energy above the hull only where elemental Sn is a competing phase."], "values": {"filled_shells": {"Sc 3d": {"electrons_per_atom": 1.9, "centre_eV": -2.07, "lower_mark_eV": -6.1, "upper_mark_eV": -0.3}, "Ni 3d": {"electrons_per_atom": 9.0, "centre_eV": -2.24, "lower_mark_eV": -3.4, "upper_mark_eV": -1.2}, "Sn 5s": {"electrons_per_atom": 1.4, "centre_eV": -8.06, "lower_mark_eV": -10.6, "upper_mark_eV": -3.1}, "Sn 5p": {"electrons_per_atom": 2.9, "centre_eV": -3.77, "lower_mark_eV": -7.8, "upper_mark_eV": -1.2}}, "states_at_the_fermi_level_per_eV_per_atom": 0.44, "mean_states_per_eV_per_atom_in_ranges_from_the_fermi_level": {"−1.5 to 0 eV": 0.5, "−0.3 to 0 eV": 0.46, "0 to 0.3 eV": 0.45, "0 to 1.5 eV": 0.68}, "shares_at_the_fermi_level_percent": {"Sc 3d": 45, "Sn 5p": 23, "Ni 3d": 22, "Sn 5s": 4, "the rest": 6}, "states_at_the_fermi_level_per_eV_per_atom_of_its_element": {"Sc 3d": 0.79, "Ni 3d": 0.38, "Sn 5s": 0.038, "Sn 5p": 0.2}}, "structure": {"cell": {"a": 4.131, "b": 10.841, "c": 6.965}, "sites": [["Sc", "4c", 0, 0.0674, 0.25], ["Ni", "4c", 0, 0.8079, 0.25], ["Sn", "8f", 0, 0.3617, 0.0364]], "relaxed_in": "r²SCAN", "starting_structure": "a calculated one from the Alexandria database"}, "ground_state": {"method": "r²SCAN", "program": "our DFT code", "energy_above_hull_meV_per_atom": 82, "magnetic_order": "none"}, "notes_on_the_results": {"notes": ["Within 1.5 eV of the Fermi level the density of states, per eV and atom and averaged over about 0.1 eV, is highest (1.00) at +1.40 eV. Within 1.5 eV of the Fermi level it is lowest (0.42) at −1.05 eV."]}, "run_times": {"this_property": ["Our DFT code, r²SCAN single point with density of states (8 atoms, 405 k-points, 2,890-point k-mesh for the density of states): 76 s on 16 vCPUs (Intel Xeon)."]}}